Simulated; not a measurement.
{"formula": "Sr2CoWO6", "space_group": "P2_1/c", "property": "dielectric response", "method": {"name": "r²SCAN+U (U = 2.3 eV on Co and 3 eV on W) finite displacements for the vibrations and the Born charges, by forces and Berry phases, and HSE06 perturbation theory for the electronic permittivity, at 0 K, in its magnetic order", "program": "dft", "known_error": "In our tests of this method on magnetic insulators in which HSE06 gave a value, most of them with a U, the electronic permittivity was typically 5% from the measured one (12 crystals, whose mean errors reached 10%), and the static one typically 7% (15, many measured at room temperature, whose mean errors reached 21%)."}, "notes": ["Perturbation theory here doesn't take r²SCAN with spin, so the electronic permittivity is HSE06's, on the same structure.", "The indices and the reflectance, at normal incidence, hold well below the gap and above the vibrations, and the polarisability is by Clausius and Mossotti's relation. A single permittivity is a mean over directions, and the single index and the reflectance follow from the mean electronic permittivity. The principal indices are listed lowest first, and the birefringence is their spread.", "Tensors have x along a and y in the plane of a and b, and a Born tensor is that of the atom at its site's listed position, with a row for each direction of the field. An element's sites are numbered in the structure's order.", "The listed frequencies are harmonic, at Γ and transverse, with each degenerate set given once. Stability away from Γ wasn't calculated.", "The values leave out spin–orbit coupling.", "The remaining notes are on the crystal's structure and ground state.", "In our tests on oxides, the gap in r²SCAN with a U missed measured ones by 0.5 eV on average, and was about as often too wide as too narrow.", "r²SCAN+U can choose the wrong magnetic order, or give one to a crystal that really has none."], "structure": {"cell": {"a": 5.621, "b": 5.612, "c": 9.708, "beta": 125.27}, "sites": [["Sr", "4e", 0.253, 0.0199, 0.7499], ["Co", "2a", 0, 0, 0], ["W", "2d", 0.5, 0, 0.5], ["O", "4e", 0.208, 0.0077, 0.2609], ["O", "4e", 0.2645, 0.7162, 0.0266], ["O", "4e", 0.3146, 0.2363, 0.0284]], "relaxed_in": "r²SCAN+U (U = 2.3 eV on Co and 3 eV on W)", "starting_structure": "a measured one from the Crystallography Open Database"}, "values": {"static_permittivity": 20.6, "electronic_permittivity": 4.36, "ionic_permittivity": 16.2, "refractive_index": 2.09, "principal_refractive_indices": [2.086, 2.087, 2.09], "birefringence": 0.004, "reflectance_below_the_gap": 0.124, "electronic_polarisability_Å3_per_formula_unit": 15.8, "static_permittivity_tensor": [[18.4, 0, -0.2], [0, 23.0, 0], [-0.2, 0, 20.3]], "electronic_permittivity_tensor": [[4.36, 0, 0.01], [0, 4.36, 0], [0.01, 0, 4.36]], "born_charges_e": [{"site": "Sr", "mean": 2.56, "tensor": [[2.6, -0.09, -0.06], [-0.11, 2.55, 0.02], [0.06, 0.05, 2.54]]}, {"site": "Co", "mean": 2.68, "tensor": [[2.63, -0.14, 0.18], [0.07, 2.7, -0.06], [-0.12, -0.05, 2.7]]}, {"site": "W", "mean": 7.45, "tensor": [[7.46, -0.1, -0.09], [0, 7.42, -0.06], [0.08, 0, 7.45]]}, {"site": "O1", "mean": -2.54, "tensor": [[-1.78, 0, -0.34], [-0.04, -1.72, 0.08], [-0.41, 0.04, -4.13]]}, {"site": "O2", "mean": -2.54, "tensor": [[-3.15, 1.16, 0.21], [1.22, -2.73, -0.16], [0.21, -0.09, -1.73]]}, {"site": "O3", "mean": -2.54, "tensor": [[-2.71, -1.17, 0.15], [-1.21, -3.16, 0.25], [0.17, 0.23, -1.75]]}], "infrared_active_frequencies_cm-1": [83, 87, 101, 126, 130, 140, 140, 146, 151, 202, 208, 225, 230, 233, 238, 247, 262, 268, 283, 290, 298, 303, 314, 322, 370, 385, 445, 592, 600, 603, 607, 612, 614], "permittivity_that_each_adds": [0.08, 0.08, 0.07, 0.26, 1.44, 0.47, 1.61, 0.42, 0.94, 0.44, 0.16, 0.96, 1.17, 0.0, 0.89, 0.02, 0.01, 0.06, 0.24, 0.02, 0.56, 1.74, 1.31, 1.75, 0.0, 0.01, 0.0, 0.0, 0.45, 0.05, 0.5, 0.47, 0.01], "other_optical_frequencies_cm-1": [78, 89, 103, 110, 116, 139, 142, 159, 169, 199, 225, 255, 389, 406, 437, 443, 448, 471, 578, 586, 586, 742, 817, 837], "highest_polar_longitudinal_frequency_cm-1": 758}, "measured": ["Measured on Sr2CoWO6 (I4/m): highest zone-centre phonon 850 cm⁻¹ (powder, 295 K, unpolarised Raman scattering).", "Measured on Sr2CoWO6 (I4/m): static permittivity 21.2 (ceramic, at 7.72 GHz).", "Measured on Sr(Co0.5W0.5)O3 (alloy, I4/m): static permittivity 21 (ceramic, microwave frequency)."], "ground_state": {"method": "r²SCAN+U", "program": "dft", "energy_above_hull_meV_per_atom": 0, "magnetic_order": "antiferromagnetic"}, "notes_on_the_results": {"notes": ["Of the 16.2 that the ions add to the mean permittivity, 1.75 comes from the vibration at 322 cm⁻¹ (kinetic energy 74% O and 23% W), 1.74 from that at 303 cm⁻¹ (59% O and 37% W) and 1.61 from that at 140 cm⁻¹ (65% Sr, 18% W and 11% O). The lowest vibration that adds 0.1 or more is at 126 cm⁻¹ (33% Sr, 25% Co, 24% W and 17% O), and adds 0.26. The polar vibrations' mean frequency, weighted by what each adds and taken over inverse squares, is 196 cm⁻¹.", "The lowest optical vibration's kinetic energy is 59% Sr and 41% O, and the highest one's 100% O.", "The structure's symmetry forbids piezoelectricity.", "For comparison, the crystal was relaxed again and calculated wholly in PBEsol, with a U of 3.32 eV on Co and 6.2 eV on W. Its volume there is 1.4% smaller. That gives a mean electronic permittivity of 5.12 and a static one of 21.6, with the lowest vibration at 81 cm⁻¹. That relaxation, and any run in PBEsol with phonons or Berry phases, count in this record's times, but not in its values."]}, "run_times": {"this_property": ["r²SCAN+U finite-difference Γ-point phonons with their ground state (40 atoms, 32 k-points, spin-polarised): 2.8 h on 16 vCPUs (AMD EPYC).", "r²SCAN+U single point with Berry-phase polarisation, 31 runs (40 atoms, 45 k-points, spin-polarised): 2.6 to 8.0 min each on 16 vCPUs (AMD EPYC), summing to 3.4 h.", "HSE06 single point (40 atoms, 12 k-points, spin-polarised): 14 min on 16 vCPUs (AMD EPYC).", "HSE06 DFPT permittivity and Born charges with their ground state (40 atoms, 12 k-points, spin-polarised): 44 min on 32 vCPUs (AMD EPYC).", "PBEsol+U single point, 2 runs (40 atoms, 16 k-points, spin-polarised): 54 to 67 s each on 4 vCPUs (AMD EPYC).", "PBEsol+U single point (40 atoms, 80 k-points, spin-polarised): 40 s on 16 vCPUs (AMD EPYC).", "PBEsol+U search for the lowest filling of the orbitals (40 atoms, 9 k-points, spin-polarised, light settings): 12 min on 4 vCPUs (AMD EPYC).", "PBEsol+U relaxation (40 atoms, 16 k-points, spin-polarised, 5 steps): 32 s on 16 vCPUs (AMD EPYC).", "PBEsol+U single point with band energies, 2 runs (40 atoms, 80 k-points, spin-polarised): 44 s (bands at 20 k-points) and 67 s (bands at 61 k-points) on 16 vCPUs (AMD EPYC).", "PBEsol+U DFPT Γ-point phonons, permittivity and Born charges with their ground state (40 atoms, 32 k-points, 128-point k-mesh for the field's response in a reduced basis, spin-polarised): 3.3 h on 16 vCPUs (AMD EPYC).", "Together these used 181 vCPU-hours."]}}